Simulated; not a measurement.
{"material": "amorphous Mg₂Ta₂O₇ on 4H-SiC", "family": "amorphous insulators on GaN and silicon carbide", "design": {"channel": "4H-SiC", "host": "Ta", "guest": "Mg", "share": 0.5, "nitrogen": 0}, "what": "one periodic stack of amorphous Mg₂Ta₂O₇ and 4H-SiC(0001), with two interfaces", "formula": "Mg18Ta18C120H24O75Si120", "method": "Quenched from the melt with the learned potential PET-MAD, and partly relaxed in r²SCAN with the channel's inner planes held. The barriers use this stack's line-up, HSE06 edges for the channel, and dielectric-dependent PBE0 edges for the vibrating glass. The channel is two mirrored halves, whose backs are capped with hydrogen and face each other across a gap.", "check_against_measurements": {"summary": "Barriers for holes were compared with 18 photoemission values from three groups, mostly of simple oxides on GaN. A change of insulator within one group's values was 0.63 eV off, against 1.03 eV for predicting no change, but among the metal oxides alone it was hardly better than predicting no change. Barriers for electrons failed the same check (1.6 eV off, no better than no change), and oxynitrides, the interface's own dipole and the other properties are unchecked.", "properties": {"barrier for holes": {"bar": "missed, with an error in a change of 0.63 eV, where 0.5 was allowed and predicting no change gives 1.03", "least_change_taken_as_resolved": "0.65 eV"}}, "failed": {"barrier for electrons": "an error in a change of 1.63 eV, against a bar of 0.50 and 1.60 for predicting no change"}}, "known_limit": "Against 12 measured cases on GaN and SiC, ten of this method's conduction edges were within about 0.8 eV, as often high as low. MgO's was about 3 eV too low, and that of an oxide of Al and Ti 1.5 eV too high. So a change in the barrier for electrons between insulators was no better than predicting none.", "caveats": ["By our own rule, a cell is partly crystallised if its cations' strongest Bragg peak is over half a perfect crystal's. Glassy ones have 0.15 to 0.4 of it, and some lie between.", "The hybrid's gaps of these glasses can miss those of real films by about 2 eV either way. Silica's is 9.9 eV against a measured 8.9 (Afanas'ev and Stesmans, 2000), and MgO's barriers on GaN are 2.3 eV for holes and 0.1 for electrons, against a measured 1.2 and 2.8 (Supardan and colleagues, 2019)."], "quench_ps": 14.1, "partly_crystallised": false, "strongest_bragg_peak_of_the_cations": 0.381, "barriers_ev": {"electrons": 0.972, "holes": 2.182}, "r2scan_gap_at_one_k_point_ev": 2.242, "largest_force_left_ev_angstrom": 0.143, "structure_from_learned_potential": {"lattice_angstrom": [[9.228, 5.328, 0.0], [-9.228, 5.328, 0.0], [0.0, 0.0, 45.213]], "sites_fractional": [["Si", 0.0018, 0.5053, 0.6082], ["Si", 0.1669, 0.833, 0.6072], ["Si", 0.9977, 0.0028, 0.6064], ["Si", 0.1695, 0.3362, 0.6061], ["Si", 0.3322, 0.6677, 0.606], ["Si", 0.3301, 0.1647, 0.6062], ["Si", 0.4988, 0.5028, 0.6054], ["Si", 0.6678, 0.8371, 0.6061], ["Si", 0.4993, 0.0034, 0.6062], ["Si", 0.6689, 0.3374, 0.6068], ["Si", 0.8303, 0.6655, 0.6064], ["Si", 0.8327, 0.1677, 0.6066], ["C", 0.1664, 0.668, 0.5926], ["C", 0.3317, 0.9998, 0.5923], ["C", 0.1662, 0.1676, 0.5922], ["C", 0.3332, 0.5029, 0.5915], ["C", 0.4993, 0.8355, 0.5928], ["C", 0.4992, 0.3335, 0.5934], ["C", 0.6665, 0.669, 0.5922], ["C", 0.8331, 0.0022, 0.5916], ["C", 0.6663, 0.1694, 0.5926], ["C", 0.8346, 0.5013, 0.5925], ["C", 0.9996, 0.8343, 0.5938], ["C", 0.0007, 0.3367, 0.5938], ["Si", 0.1663, 0.6667, 0.5507], ["Si", 0.3328, 0.9997, 0.5505], ["Si", 0.1665, 0.1667, 0.5505], ["Si", 0.3332, 0.5006, 0.5502], ["Si", 0.4998, 0.8337, 0.5507], ["Si", 0.4998, 0.3331, 0.5508], ["Si", 0.6667, 0.6672, 0.5505], ["Si", 0.8333, 0.0004, 0.5503], ["Si", 0.6666, 0.1672, 0.5507], ["Si", 0.8338, 0.5, 0.5507], ["Si", 1.0, 0.8334, 0.5511], ["Si", 0.0, 0.3342, 0.5512], ["C", 0.1667, 0.5, 0.5366], ["C", 0.3333, 0.8333, 0.5366], ["C", 0.1667, 1.0, 0.5366], ["C", 0.3333, 0.3333, 0.5366], ["C", 0.5, 0.6667, 0.5366], ["C", 0.5, 0.1667, 0.5366], ["C", 0.6667, 0.5, 0.5366], ["C", 0.8333, 0.8333, 0.5366], ["C", 0.6667, 1.0, 0.5366], ["C", 0.8333, 0.3333, 0.5366], ["C", 0.0, 0.6667, 0.5366], ["C", 0.0, 0.1667, 0.5366], ["Si", 0.1667, 0.5, 0.4947], ["Si", 0.3333, 0.8333, 0.4947], ["Si", 0.1667, 1.0, 0.4947], ["Si", 0.3333, 0.3333, 0.4947], ["Si", 0.5, 0.6667, 0.4947], ["Si", 0.5, 0.1667, 0.4947], ["Si", 0.6667, 0.5, 0.4947], ["Si", 0.8333, 0.8333, 0.4947], ["Si", 0.6667, 1.0, 0.4947], ["Si", 0.8333, 0.3333, 0.4947], ["Si", 0.0, 0.6667, 0.4947], ["Si", 0.0, 0.1667, 0.4947], ["C", 0.1667, 0.6667, 0.4808], ["C", 0.3333, 0.0, 0.4808], ["C", 0.1667, 0.1667, 0.4808], ["C", 0.3333, 0.5, 0.4808], ["C", 0.5, 0.8333, 0.4808], ["C", 0.5, 0.3333, 0.4808], ["C", 0.6667, 0.6667, 0.4808], ["C", 0.8333, 0.0, 0.4808], ["C", 0.6667, 0.1667, 0.4808], ["C", 0.8333, 0.5, 0.4808], ["C", 0.0, 0.8333, 0.4808], ["C", 0.0, 0.3333, 0.4808], ["Si", 0.1667, 0.6667, 0.439], ["Si", 0.3333, 0.0, 0.439], ["Si", 0.1667, 0.1667, 0.439], ["Si", 0.3333, 0.5, 0.439], ["Si", 0.5, 0.8333, 0.439], ["Si", 0.5, 0.3333, 0.439], ["Si", 0.6667, 0.6667, 0.439], ["Si", 0.8333, 0.0, 0.439], ["Si", 0.6667, 0.1667, 0.439], ["Si", 0.8333, 0.5, 0.439], ["Si", 0.0, 0.8333, 0.439], ["Si", 0.0, 0.3333, 0.439], ["C", 1.0, 0.5, 0.4252], ["C", 0.1667, 0.8333, 0.4252], ["C", 0.0, 0.0, 0.4252], ["C", 0.1667, 0.3333, 0.4252], ["C", 0.3333, 0.6667, 0.4252], ["C", 0.3333, 0.1667, 0.4252], ["C", 0.5, 0.5, 0.4252], ["C", 0.6667, 0.8333, 0.4252], ["C", 0.5, 1.0, 0.4252], ["C", 0.6667, 0.3333, 0.4252], ["C", 0.8333, 0.6667, 0.4252], ["C", 0.8333, 0.1667, 0.4252], ["Si", 1.0, 0.5, 0.3834], ["Si", 0.1667, 0.8333, 0.3834], ["Si", 0.0, 0.0, 0.3834], ["Si", 0.1667, 0.3333, 0.3834], ["Si", 0.3333, 0.6667, 0.3834], ["Si", 0.3333, 0.1667, 0.3834], ["Si", 0.5, 0.5, 0.3834], ["Si", 0.6667, 0.8333, 0.3834], ["Si", 0.5, 1.0, 0.3834], ["Si", 0.6667, 0.3333, 0.3834], ["Si", 0.8333, 0.6667, 0.3834], ["Si", 0.8333, 0.1667, 0.3834], ["C", 0.1667, 0.6667, 0.3694], ["C", 0.3333, 0.0, 0.3694], ["C", 0.1667, 0.1667, 0.3694], ["C", 0.3333, 0.5, 0.3694], ["C", 0.5, 0.8333, 0.3694], ["C", 0.5, 0.3333, 0.3694], ["C", 0.6667, 0.6667, 0.3694], ["C", 0.8333, 0.0, 0.3694], ["C", 0.6667, 0.1667, 0.3694], ["C", 0.8333, 0.5, 0.3694], ["C", 0.0, 0.8333, 0.3694], ["C", 0.0, 0.3333, 0.3694], ["H", 0.1667, 0.6667, 0.3457], ["H", 0.3333, 0.0, 0.3457], ["H", 0.1667, 0.1667, 0.3457], ["H", 0.3333, 0.5, 0.3457], ["H", 0.5, 0.8333, 0.3457], ["H", 0.5, 0.3333, 0.3457], ["H", 0.6667, 0.6667, 0.3457], ["H", 0.8333, 0.0, 0.3457], ["H", 0.6667, 0.1667, 0.3457], ["H", 0.8333, 0.5, 0.3457], ["H", 0.0, 0.8333, 0.3457], ["H", 0.0, 0.3333, 0.3457], ["Si", 0.0041, 0.5008, 0.0001], ["Si", 0.1655, 0.8313, 0.0011], ["Si", 0.0001, 0.9972, 0.0012], ["Si", 0.1685, 0.3312, 0.0001], ["Si", 0.3331, 0.6674, 0.9996], ["Si", 0.335, 0.1662, 0.0005], ["Si", 0.5058, 0.5071, 0.9966], ["Si", 0.6676, 0.8329, 0.0014], ["Si", 0.5028, 0.0029, 0.9988], ["Si", 0.6667, 0.3327, 0.999], ["Si", 0.8361, 0.6657, 0.002], ["Si", 0.8339, 0.166, 0.9986], ["C", 0.1681, 0.6669, 0.0143], ["C", 0.334, 0.9991, 0.0136], ["C", 0.1674, 0.1647, 0.0141], ["C", 0.3367, 0.5012, 0.0121], ["C", 0.5, 0.8341, 0.0133], ["C", 0.5008, 0.3368, 0.0124], ["C", 0.6682, 0.6659, 0.014], ["C", 0.8349, 0.9999, 0.0138], ["C", 0.6677, 0.1676, 0.0135], ["C", 0.835, 0.4978, 0.0137], ["C", 0.001, 0.8327, 0.015], ["C", 0.0025, 0.3333, 0.0131], ["Si", 0.167, 0.6666, 0.0559], ["Si", 0.3338, 1.0, 0.0556], ["Si", 0.1667, 0.1664, 0.0559], ["Si", 0.3344, 0.5003, 0.055], ["Si", 0.4997, 0.8337, 0.0555], ["Si", 0.5002, 0.3345, 0.055], ["Si", 0.6663, 0.6658, 0.0558], ["Si", 0.8336, 0.0002, 0.0557], ["Si", 0.6668, 0.1669, 0.0552], ["Si", 0.8335, 0.499, 0.0557], ["Si", 0.0002, 0.8334, 0.0564], ["Si", 0.0002, 0.3333, 0.0553], ["C", 0.1667, 0.5, 0.0695], ["C", 0.3333, 0.8333, 0.0695], ["C", 0.1667, 1.0, 0.0695], ["C", 0.3333, 0.3333, 0.0695], ["C", 0.5, 0.6667, 0.0695], ["C", 0.5, 0.1667, 0.0695], ["C", 0.6667, 0.5, 0.0695], ["C", 0.8333, 0.8333, 0.0695], ["C", 0.6667, 1.0, 0.0695], ["C", 0.8333, 0.3333, 0.0695], ["C", 0.0, 0.6667, 0.0695], ["C", 0.0, 0.1667, 0.0695], ["Si", 0.1667, 0.5, 0.1114], ["Si", 0.3333, 0.8333, 0.1114], ["Si", 0.1667, 1.0, 0.1114], ["Si", 0.3333, 0.3333, 0.1114], ["Si", 0.5, 0.6667, 0.1114], ["Si", 0.5, 0.1667, 0.1114], ["Si", 0.6667, 0.5, 0.1114], ["Si", 0.8333, 0.8333, 0.1114], ["Si", 0.6667, 1.0, 0.1114], ["Si", 0.8333, 0.3333, 0.1114], ["Si", 0.0, 0.6667, 0.1114], ["Si", 0.0, 0.1667, 0.1114], ["C", 0.1667, 0.6667, 0.1253], ["C", 0.3333, 0.0, 0.1253], ["C", 0.1667, 0.1667, 0.1253], ["C", 0.3333, 0.5, 0.1253], ["C", 0.5, 0.8333, 0.1253], ["C", 0.5, 0.3333, 0.1253], ["C", 0.6667, 0.6667, 0.1253], ["C", 0.8333, 0.0, 0.1253], ["C", 0.6667, 0.1667, 0.1253], ["C", 0.8333, 0.5, 0.1253], ["C", 0.0, 0.8333, 0.1253], ["C", 0.0, 0.3333, 0.1253], ["Si", 0.1667, 0.6667, 0.1671], ["Si", 0.3333, 0.0, 0.1671], ["Si", 0.1667, 0.1667, 0.1671], ["Si", 0.3333, 0.5, 0.1671], ["Si", 0.5, 0.8333, 0.1671], ["Si", 0.5, 0.3333, 0.1671], ["Si", 0.6667, 0.6667, 0.1671], ["Si", 0.8333, 0.0, 0.1671], ["Si", 0.6667, 0.1667, 0.1671], ["Si", 0.8333, 0.5, 0.1671], ["Si", 0.0, 0.8333, 0.1671], ["Si", 0.0, 0.3333, 0.1671], ["C", 1.0, 0.5, 0.1809], ["C", 0.1667, 0.8333, 0.1809], ["C", 0.0, 0.0, 0.1809], ["C", 0.1667, 0.3333, 0.1809], ["C", 0.3333, 0.6667, 0.1809], ["C", 0.3333, 0.1667, 0.1809], ["C", 0.5, 0.5, 0.1809], ["C", 0.6667, 0.8333, 0.1809], ["C", 0.5, 1.0, 0.1809], ["C", 0.6667, 0.3333, 0.1809], ["C", 0.8333, 0.6667, 0.1809], ["C", 0.8333, 0.1667, 0.1809], ["Si", 1.0, 0.5, 0.2228], ["Si", 0.1667, 0.8333, 0.2228], ["Si", 0.0, 0.0, 0.2228], ["Si", 0.1667, 0.3333, 0.2228], ["Si", 0.3333, 0.6667, 0.2228], ["Si", 0.3333, 0.1667, 0.2228], ["Si", 0.5, 0.5, 0.2228], ["Si", 0.6667, 0.8333, 0.2228], ["Si", 0.5, 1.0, 0.2228], ["Si", 0.6667, 0.3333, 0.2228], ["Si", 0.8333, 0.6667, 0.2228], ["Si", 0.8333, 0.1667, 0.2228], ["C", 0.1667, 0.6667, 0.2367], ["C", 0.3333, 0.0, 0.2367], ["C", 0.1667, 0.1667, 0.2367], ["C", 0.3333, 0.5, 0.2367], ["C", 0.5, 0.8333, 0.2367], ["C", 0.5, 0.3333, 0.2367], ["C", 0.6667, 0.6667, 0.2367], ["C", 0.8333, 0.0, 0.2367], ["C", 0.6667, 0.1667, 0.2367], ["C", 0.8333, 0.5, 0.2367], ["C", 0.0, 0.8333, 0.2367], ["C", 0.0, 0.3333, 0.2367], ["H", 0.1667, 0.6667, 0.2604], ["H", 0.3333, 0.0, 0.2604], ["H", 0.1667, 0.1667, 0.2604], ["H", 0.3333, 0.5, 0.2604], ["H", 0.5, 0.8333, 0.2604], ["H", 0.5, 0.3333, 0.2604], ["H", 0.6667, 0.6667, 0.2604], ["H", 0.8333, 0.0, 0.2604], ["H", 0.6667, 0.1667, 0.2604], ["H", 0.8333, 0.5, 0.2604], ["H", 0.0, 0.8333, 0.2604], ["H", 0.0, 0.3333, 0.2604], ["Ta", 0.1791, 0.6492, 0.9335], ["Ta", 0.632, 0.958, 0.7692], ["O", 0.68, 0.3453, 0.6436], ["O", 0.1802, 0.8316, 0.6437], ["Ta", 0.1643, 0.1675, 0.9372], ["O", 0.4887, 0.5058, 0.6412], ["O", 0.6255, 0.5861, 0.7913], ["O", 0.9796, 0.1809, 0.8069], ["Mg", 0.5097, 0.3533, 0.9372], ["Ta", 0.7852, 0.5114, 0.6741], ["Ta", 0.3192, 0.5576, 0.8655], ["O", 0.4309, 0.5739, 0.8317], ["O", 0.6736, 0.0069, 0.6886], ["Mg", 0.3266, 0.9871, 0.9414], ["Mg", 0.6567, 0.7127, 0.7174], ["O", 0.8298, 0.1591, 0.9635], ["O", 0.4838, 0.6615, 0.6914], ["O", 0.6118, 0.892, 0.9145], ["Ta", 0.2912, 0.7685, 0.8214], ["O", 0.5752, 0.0962, 0.7516], ["O", 0.822, 0.1585, 0.6424], ["O", 0.6585, 0.8191, 0.9655], ["O", 0.8137, 0.8285, 0.8415], ["O", 0.1562, 0.8248, 0.9642], ["Mg", 0.9675, 0.2034, 0.731], ["O", 0.3055, 0.8256, 0.9154], ["O", 0.1645, 0.5756, 0.8462], ["O", 0.8134, 0.0713, 0.7552], ["O", 0.3005, 0.2624, 0.802], ["O", 0.5, 0.0109, 0.9627], ["O", 0.5668, 0.1173, 0.896], ["O", 0.845, 0.1371, 0.8656], ["Mg", 0.3152, 0.333, 0.7339], ["O", 0.3325, 0.8394, 0.6856], ["O", 0.1713, 0.3101, 0.9639], ["O", 0.8295, 0.8563, 0.6955], ["O", 0.6687, 0.4245, 0.9059], ["O", 0.1742, 0.677, 0.7244], ["O", 0.4297, 0.8685, 0.7929], ["Mg", 0.6718, 0.1746, 0.6674], ["O", 0.3145, 0.3378, 0.6919], ["Ta", 0.6075, 0.2602, 0.7314], ["Mg", 0.413, 0.4647, 0.7941], ["Mg", 0.6749, 0.0825, 0.9362], ["O", 0.3142, 0.1426, 0.6429], ["O", 0.0444, 0.1634, 0.9084], ["O", 0.1714, 0.5216, 0.9056], ["Ta", 0.8754, 0.0344, 0.8367], ["O", 0.3273, 0.2557, 0.9119], ["O", 0.8504, 0.7218, 0.745], ["O", 0.8108, 0.382, 0.8491], ["Ta", 0.1166, 0.14, 0.7881], ["O", 0.1816, 0.5058, 0.687], ["O", 0.1412, 0.9748, 0.9193], ["Mg", 0.8373, 0.469, 0.9397], ["O", 0.2038, 0.3595, 0.8661], ["O", 0.0618, 0.0511, 0.8457], ["O", 0.0163, 0.5157, 0.9635], ["Mg", 0.5066, 0.8365, 0.6681], ["O", 0.9913, 0.0152, 0.6424], ["Mg", 0.1944, 0.1783, 0.8746], ["Ta", 0.831, 0.0011, 0.6718], ["O", 0.1546, 0.6138, 0.7919], ["O", 0.6986, 0.9412, 0.8092], ["O", 0.7979, 0.7729, 0.9163], ["O", 0.7567, 0.3404, 0.6985], ["O", 0.1707, 0.9923, 0.6936], ["O", 0.8145, 0.6443, 0.6421], ["Ta", 0.974, 0.8101, 0.9353], ["O", 0.3178, 0.6628, 0.963], ["O", 0.8585, 0.328, 0.9111], ["O", 0.588, 0.7923, 0.75], ["O", 0.0107, 0.9883, 0.964], ["O", 0.6723, 0.851, 0.642], ["Ta", 0.3269, 0.0101, 0.6724], ["O", 0.9747, 0.6533, 0.6908], ["O", 0.852, 0.6721, 0.9657], ["O", 0.1289, 0.1857, 0.748], ["Mg", 0.1558, 0.1708, 0.6684], ["O", 0.1981, 0.8607, 0.8332], ["Ta", 0.3522, 0.4995, 0.67], ["O", 0.6641, 0.3415, 0.9629], ["Mg", 0.0121, 0.3087, 0.8893], ["O", 0.0099, 0.5288, 0.6446], ["O", 0.9879, 0.1559, 0.691], ["O", 0.4633, 0.6115, 0.8988], ["Mg", 0.6318, 0.7329, 0.8207], ["O", 0.3341, 0.1623, 0.9636], ["Mg", 0.9853, 0.8299, 0.7115], ["Ta", 0.1804, 0.5568, 0.7532], ["O", 0.4722, 0.3039, 0.7432], ["O", 0.7486, 0.4115, 0.7592], ["Mg", 0.4733, 0.9106, 0.8886], ["O", 0.9147, 0.6376, 0.8071], ["O", 0.0505, 0.9467, 0.7893], ["O", 0.522, 0.5268, 0.9594], ["O", 0.4883, 0.1434, 0.6947], ["Mg", 0.9782, 0.5061, 0.824], ["Ta", 0.7882, 0.5896, 0.7751], ["Ta", 0.6077, 0.7267, 0.9279], ["O", 0.1905, 0.341, 0.6417], ["Mg", 0.0067, 0.8463, 0.8271], ["O", 0.4143, 0.7887, 0.855], ["Ta", 0.1527, 0.6581, 0.6776], ["Ta", 0.717, 0.3055, 0.8846], ["O", 0.3227, 0.4978, 0.7576], ["O", 0.0172, 0.3902, 0.7473], ["O", 0.4958, 0.011, 0.6428], ["O", 1.0, 0.6618, 0.9191], ["O", 0.6697, 0.5411, 0.6981], ["O", 0.3303, 0.6641, 0.6429]]}, "structure_after_r2scan": {"lattice_angstrom": [[9.228, 5.328, 0.0], [-9.228, 5.328, 0.0], [0.0, 0.0, 45.213]], "sites_fractional": [["Si", 0.001, 0.5041, 0.6078], ["Si", 0.1664, 0.8321, 0.607], ["Si", 0.9968, 0.0018, 0.6062], ["Si", 0.169, 0.3351, 0.606], ["Si", 0.3315, 0.6664, 0.6059], ["Si", 0.3295, 0.1635, 0.606], ["Si", 0.4982, 0.5017, 0.6054], ["Si", 0.6674, 0.8361, 0.606], ["Si", 0.4986, 0.0025, 0.6061], ["Si", 0.6685, 0.3365, 0.6067], ["Si", 0.8295, 0.6642, 0.6063], ["Si", 0.8322, 0.1665, 0.6066], ["C", 0.166, 0.6672, 0.5925], ["C", 0.3313, 0.9991, 0.5922], ["C", 0.1656, 0.1665, 0.5922], ["C", 0.3327, 0.5019, 0.5914], ["C", 0.4987, 0.8346, 0.5929], ["C", 0.4987, 0.3328, 0.5934], ["C", 0.6659, 0.668, 0.5923], ["C", 0.8324, 0.0013, 0.5916], ["C", 0.666, 0.1686, 0.5927], ["C", 0.8341, 0.5007, 0.5924], ["C", 0.9989, 0.8334, 0.5939], ["C", 0.0002, 0.3356, 0.5938], ["Si", 0.1663, 0.6665, 0.5507], ["Si", 0.3327, 0.9995, 0.5505], ["Si", 0.1663, 0.1665, 0.5505], ["Si", 0.3331, 0.5005, 0.5502], ["Si", 0.4997, 0.8335, 0.5507], ["Si", 0.4997, 0.3329, 0.5509], ["Si", 0.6666, 0.6671, 0.5506], ["Si", 0.8332, 0.0002, 0.5504], ["Si", 0.6666, 0.1671, 0.5507], ["Si", 0.8337, 0.4998, 0.5507], ["Si", 0.9998, 0.8332, 0.5511], ["Si", 0.9999, 0.334, 0.5512], ["C", 0.1667, 0.5, 0.5366], ["C", 0.3333, 0.8333, 0.5366], ["C", 0.1667, 1.0, 0.5366], ["C", 0.3333, 0.3333, 0.5366], ["C", 0.5, 0.6667, 0.5366], ["C", 0.5, 0.1667, 0.5366], ["C", 0.6667, 0.5, 0.5366], ["C", 0.8333, 0.8333, 0.5366], ["C", 0.6667, 1.0, 0.5366], ["C", 0.8333, 0.3333, 0.5366], ["C", 0.0, 0.6667, 0.5366], ["C", 0.0, 0.1667, 0.5366], ["Si", 0.1667, 0.5, 0.4947], ["Si", 0.3333, 0.8333, 0.4947], ["Si", 0.1667, 1.0, 0.4947], ["Si", 0.3333, 0.3333, 0.4947], ["Si", 0.5, 0.6667, 0.4947], ["Si", 0.5, 0.1667, 0.4947], ["Si", 0.6667, 0.5, 0.4947], ["Si", 0.8333, 0.8333, 0.4947], ["Si", 0.6667, 1.0, 0.4947], ["Si", 0.8333, 0.3333, 0.4947], ["Si", 0.0, 0.6667, 0.4947], ["Si", 0.0, 0.1667, 0.4947], ["C", 0.1667, 0.6667, 0.4808], ["C", 0.3333, 0.0, 0.4808], ["C", 0.1667, 0.1667, 0.4808], ["C", 0.3333, 0.5, 0.4808], ["C", 0.5, 0.8333, 0.4808], ["C", 0.5, 0.3333, 0.4808], ["C", 0.6667, 0.6667, 0.4808], ["C", 0.8333, 0.0, 0.4808], ["C", 0.6667, 0.1667, 0.4808], ["C", 0.8333, 0.5, 0.4808], ["C", 0.0, 0.8333, 0.4808], ["C", 0.0, 0.3333, 0.4808], ["Si", 0.1667, 0.6667, 0.439], ["Si", 0.3333, 0.0, 0.439], ["Si", 0.1667, 0.1667, 0.439], ["Si", 0.3333, 0.5, 0.439], ["Si", 0.5, 0.8333, 0.439], ["Si", 0.5, 0.3333, 0.439], ["Si", 0.6667, 0.6667, 0.439], ["Si", 0.8333, 0.0, 0.439], ["Si", 0.6667, 0.1667, 0.439], ["Si", 0.8333, 0.5, 0.439], ["Si", 0.0, 0.8333, 0.439], ["Si", 0.0, 0.3333, 0.439], ["C", 1.0, 0.5, 0.4252], ["C", 0.1667, 0.8333, 0.4252], ["C", 0.0, 0.0, 0.4252], ["C", 0.1667, 0.3333, 0.4252], ["C", 0.3333, 0.6667, 0.4252], ["C", 0.3333, 0.1667, 0.4252], ["C", 0.5, 0.5, 0.4252], ["C", 0.6667, 0.8333, 0.4252], ["C", 0.5, 1.0, 0.4252], ["C", 0.6667, 0.3333, 0.4252], ["C", 0.8333, 0.6667, 0.4252], ["C", 0.8333, 0.1667, 0.4252], ["Si", 1.0, 0.5, 0.3834], ["Si", 0.1667, 0.8333, 0.3834], ["Si", 0.0, 0.0, 0.3834], ["Si", 0.1667, 0.3333, 0.3834], ["Si", 0.3333, 0.6667, 0.3834], ["Si", 0.3333, 0.1667, 0.3834], ["Si", 0.5, 0.5, 0.3834], ["Si", 0.6667, 0.8333, 0.3834], ["Si", 0.5, 1.0, 0.3834], ["Si", 0.6667, 0.3333, 0.3834], ["Si", 0.8333, 0.6667, 0.3834], ["Si", 0.8333, 0.1667, 0.3834], ["C", 0.1667, 0.6667, 0.3694], ["C", 0.3333, 0.0, 0.3694], ["C", 0.1667, 0.1667, 0.3694], ["C", 0.3333, 0.5, 0.3694], ["C", 0.5, 0.8333, 0.3694], ["C", 0.5, 0.3333, 0.3694], ["C", 0.6667, 0.6667, 0.3694], ["C", 0.8333, 0.0, 0.3694], ["C", 0.6667, 0.1667, 0.3694], ["C", 0.8333, 0.5, 0.3694], ["C", 0.0, 0.8333, 0.3694], ["C", 0.0, 0.3333, 0.3694], ["H", 0.1667, 0.6667, 0.3457], ["H", 0.3333, 0.0, 0.3457], ["H", 0.1667, 0.1667, 0.3457], ["H", 0.3333, 0.5, 0.3457], ["H", 0.5, 0.8333, 0.3457], ["H", 0.5, 0.3333, 0.3457], ["H", 0.6667, 0.6667, 0.3457], ["H", 0.8333, 0.0, 0.3457], ["H", 0.6667, 0.1667, 0.3457], ["H", 0.8333, 0.5, 0.3457], ["H", 0.0, 0.8333, 0.3457], ["H", 0.0, 0.3333, 0.3457], ["Si", 0.0035, 0.5002, 0.9999], ["Si", 0.1645, 0.8304, 0.0011], ["Si", 0.9993, 0.9967, 0.0011], ["Si", 0.1676, 0.3304, 0.9998], ["Si", 0.3324, 0.6665, 0.9996], ["Si", 0.3344, 0.1655, 0.0004], ["Si", 0.505, 0.5059, 0.9968], ["Si", 0.6667, 0.8318, 0.0012], ["Si", 0.5017, 0.0015, 0.999], ["Si", 0.6662, 0.3322, 0.999], ["Si", 0.8354, 0.6652, 0.0019], ["Si", 0.8327, 0.1651, 0.9982], ["C", 0.1676, 0.6663, 0.0143], ["C", 0.3332, 0.9984, 0.0136], ["C", 0.1669, 0.1643, 0.014], ["C", 0.3357, 0.5003, 0.012], ["C", 0.4995, 0.833, 0.0133], ["C", 0.5002, 0.3359, 0.0123], ["C", 0.6678, 0.6654, 0.0139], ["C", 0.834, 0.9992, 0.0136], ["C", 0.6671, 0.1669, 0.0135], ["C", 0.8346, 0.4975, 0.0137], ["C", 0.0004, 0.8323, 0.015], ["C", 0.0016, 0.3324, 0.0129], ["Si", 0.1669, 0.6665, 0.0559], ["Si", 0.3335, 0.9997, 0.0556], ["Si", 0.1666, 0.1661, 0.0558], ["Si", 0.3341, 0.5, 0.0549], ["Si", 0.4996, 0.8334, 0.0554], ["Si", 0.5, 0.3343, 0.055], ["Si", 0.6662, 0.6657, 0.0557], ["Si", 0.8334, 0.0, 0.0555], ["Si", 0.6667, 0.1668, 0.0551], ["Si", 0.8334, 0.4988, 0.0556], ["Si", 0.0001, 0.8333, 0.0563], ["Si", 1.0, 0.333, 0.0551], ["C", 0.1667, 0.5, 0.0695], ["C", 0.3333, 0.8333, 0.0695], ["C", 0.1667, 1.0, 0.0695], ["C", 0.3333, 0.3333, 0.0695], ["C", 0.5, 0.6667, 0.0695], ["C", 0.5, 0.1667, 0.0695], ["C", 0.6667, 0.5, 0.0695], ["C", 0.8333, 0.8333, 0.0695], ["C", 0.6667, 1.0, 0.0695], ["C", 0.8333, 0.3333, 0.0695], ["C", 0.0, 0.6667, 0.0695], ["C", 0.0, 0.1667, 0.0695], ["Si", 0.1667, 0.5, 0.1114], ["Si", 0.3333, 0.8333, 0.1114], ["Si", 0.1667, 1.0, 0.1114], ["Si", 0.3333, 0.3333, 0.1114], ["Si", 0.5, 0.6667, 0.1114], ["Si", 0.5, 0.1667, 0.1114], ["Si", 0.6667, 0.5, 0.1114], ["Si", 0.8333, 0.8333, 0.1114], ["Si", 0.6667, 1.0, 0.1114], ["Si", 0.8333, 0.3333, 0.1114], ["Si", 0.0, 0.6667, 0.1114], ["Si", 0.0, 0.1667, 0.1114], ["C", 0.1667, 0.6667, 0.1253], ["C", 0.3333, 0.0, 0.1253], ["C", 0.1667, 0.1667, 0.1253], ["C", 0.3333, 0.5, 0.1253], ["C", 0.5, 0.8333, 0.1253], ["C", 0.5, 0.3333, 0.1253], ["C", 0.6667, 0.6667, 0.1253], ["C", 0.8333, 0.0, 0.1253], ["C", 0.6667, 0.1667, 0.1253], ["C", 0.8333, 0.5, 0.1253], ["C", 0.0, 0.8333, 0.1253], ["C", 0.0, 0.3333, 0.1253], ["Si", 0.1667, 0.6667, 0.1671], ["Si", 0.3333, 0.0, 0.1671], ["Si", 0.1667, 0.1667, 0.1671], ["Si", 0.3333, 0.5, 0.1671], ["Si", 0.5, 0.8333, 0.1671], ["Si", 0.5, 0.3333, 0.1671], ["Si", 0.6667, 0.6667, 0.1671], ["Si", 0.8333, 0.0, 0.1671], ["Si", 0.6667, 0.1667, 0.1671], ["Si", 0.8333, 0.5, 0.1671], ["Si", 0.0, 0.8333, 0.1671], ["Si", 0.0, 0.3333, 0.1671], ["C", 1.0, 0.5, 0.1809], ["C", 0.1667, 0.8333, 0.1809], ["C", 0.0, 0.0, 0.1809], ["C", 0.1667, 0.3333, 0.1809], ["C", 0.3333, 0.6667, 0.1809], ["C", 0.3333, 0.1667, 0.1809], ["C", 0.5, 0.5, 0.1809], ["C", 0.6667, 0.8333, 0.1809], ["C", 0.5, 1.0, 0.1809], ["C", 0.6667, 0.3333, 0.1809], ["C", 0.8333, 0.6667, 0.1809], ["C", 0.8333, 0.1667, 0.1809], ["Si", 1.0, 0.5, 0.2228], ["Si", 0.1667, 0.8333, 0.2228], ["Si", 0.0, 0.0, 0.2228], ["Si", 0.1667, 0.3333, 0.2228], ["Si", 0.3333, 0.6667, 0.2228], ["Si", 0.3333, 0.1667, 0.2228], ["Si", 0.5, 0.5, 0.2228], ["Si", 0.6667, 0.8333, 0.2228], ["Si", 0.5, 1.0, 0.2228], ["Si", 0.6667, 0.3333, 0.2228], ["Si", 0.8333, 0.6667, 0.2228], ["Si", 0.8333, 0.1667, 0.2228], ["C", 0.1667, 0.6667, 0.2367], ["C", 0.3333, 0.0, 0.2367], ["C", 0.1667, 0.1667, 0.2367], ["C", 0.3333, 0.5, 0.2367], ["C", 0.5, 0.8333, 0.2367], ["C", 0.5, 0.3333, 0.2367], ["C", 0.6667, 0.6667, 0.2367], ["C", 0.8333, 0.0, 0.2367], ["C", 0.6667, 0.1667, 0.2367], ["C", 0.8333, 0.5, 0.2367], ["C", 0.0, 0.8333, 0.2367], ["C", 0.0, 0.3333, 0.2367], ["H", 0.1667, 0.6667, 0.2604], ["H", 0.3333, 0.0, 0.2604], ["H", 0.1667, 0.1667, 0.2604], ["H", 0.3333, 0.5, 0.2604], ["H", 0.5, 0.8333, 0.2604], ["H", 0.5, 0.3333, 0.2604], ["H", 0.6667, 0.6667, 0.2604], ["H", 0.8333, 0.0, 0.2604], ["H", 0.6667, 0.1667, 0.2604], ["H", 0.8333, 0.5, 0.2604], ["H", 0.0, 0.8333, 0.2604], ["H", 0.0, 0.3333, 0.2604], ["Ta", 0.1786, 0.6493, 0.9337], ["Ta", 0.6304, 0.9549, 0.7691], ["O", 0.6803, 0.3434, 0.6435], ["O", 0.1799, 0.8298, 0.6437], ["Ta", 0.1639, 0.167, 0.937], ["O", 0.4881, 0.5042, 0.6412], ["O", 0.6246, 0.5848, 0.7909], ["O", 0.9737, 0.1791, 0.8073], ["Mg", 0.51, 0.3503, 0.9369], ["Ta", 0.7849, 0.5098, 0.6738], ["Ta", 0.3199, 0.5555, 0.8656], ["O", 0.4309, 0.5707, 0.8317], ["O", 0.6723, 0.0047, 0.6885], ["Mg", 0.3254, 0.986, 0.9416], ["Mg", 0.6539, 0.7093, 0.717], ["O", 0.8272, 0.1577, 0.9631], ["O", 0.4823, 0.6599, 0.6911], ["O", 0.6074, 0.8819, 0.9143], ["Ta", 0.2857, 0.7619, 0.8215], ["O", 0.5745, 0.0945, 0.7518], ["O", 0.8209, 0.1559, 0.6424], ["O", 0.6593, 0.8189, 0.9652], ["O", 0.8113, 0.8279, 0.8425], ["O", 0.1544, 0.8238, 0.9641], ["Mg", 0.9675, 0.2001, 0.7316], ["O", 0.3047, 0.8261, 0.9157], ["O", 0.1619, 0.5688, 0.8458], ["O", 0.8122, 0.0664, 0.7554], ["O", 0.2973, 0.2591, 0.8038], ["O", 0.4969, 0.0067, 0.963], ["O", 0.5719, 0.113, 0.8976], ["O", 0.8411, 0.1366, 0.8662], ["Mg", 0.3128, 0.3272, 0.7342], ["O", 0.3302, 0.837, 0.6856], ["O", 0.1719, 0.3103, 0.9636], ["O", 0.827, 0.8522, 0.6951], ["O", 0.6685, 0.4188, 0.9055], ["O", 0.1736, 0.6725, 0.7242], ["O", 0.4279, 0.8609, 0.7936], ["Mg", 0.6704, 0.1724, 0.6673], ["O", 0.3129, 0.3357, 0.6922], ["Ta", 0.607, 0.2583, 0.7313], ["Mg", 0.4125, 0.4604, 0.7942], ["Mg", 0.6688, 0.0691, 0.9367], ["O", 0.3129, 0.1402, 0.6427], ["O", 0.0459, 0.1635, 0.9079], ["O", 0.1771, 0.526, 0.9053], ["Ta", 0.8711, 0.0328, 0.8372], ["O", 0.3273, 0.2529, 0.9115], ["O", 0.8504, 0.7203, 0.745], ["O", 0.8058, 0.3773, 0.8486], ["Ta", 0.1132, 0.1373, 0.7897], ["O", 0.1792, 0.502, 0.6865], ["O", 0.1403, 0.9739, 0.9191], ["Mg", 0.8367, 0.4686, 0.9393], ["O", 0.2024, 0.3575, 0.8657], ["O", 0.0601, 0.0516, 0.8452], ["O", 0.0155, 0.5152, 0.9634], ["Mg", 0.5049, 0.8348, 0.6678], ["O", 0.9897, 0.0144, 0.6423], ["Mg", 0.1961, 0.1778, 0.8741], ["Ta", 0.8304, 0.9992, 0.6718], ["O", 0.1504, 0.6102, 0.7919], ["O", 0.6972, 0.9387, 0.8094], ["O", 0.797, 0.7688, 0.9162], ["O", 0.7559, 0.3379, 0.6985], ["O", 0.1694, 0.9911, 0.6934], ["O", 0.813, 0.6424, 0.6421], ["Ta", 0.9739, 0.809, 0.9354], ["O", 0.3179, 0.6627, 0.963], ["O", 0.8685, 0.3373, 0.9103], ["O", 0.5846, 0.7899, 0.7496], ["O", 0.0101, 0.9872, 0.9639], ["O", 0.6715, 0.8494, 0.642], ["Ta", 0.3258, 0.0083, 0.6723], ["O", 0.9742, 0.6523, 0.6905], ["O", 0.8509, 0.6705, 0.9656], ["O", 0.1274, 0.1828, 0.7496], ["Mg", 0.1548, 0.1687, 0.6682], ["O", 0.1961, 0.858, 0.833], ["Ta", 0.3512, 0.4965, 0.6699], ["O", 0.6642, 0.342, 0.9629], ["Mg", 0.0152, 0.3095, 0.8889], ["O", 0.0076, 0.5268, 0.6444], ["O", 0.9871, 0.1527, 0.6914], ["O", 0.4649, 0.6036, 0.8986], ["Mg", 0.6316, 0.7291, 0.8209], ["O", 0.3333, 0.1611, 0.9634], ["Mg", 0.9841, 0.8285, 0.7113], ["Ta", 0.1811, 0.5549, 0.7533], ["O", 0.4718, 0.3018, 0.7434], ["O", 0.7482, 0.4108, 0.7592], ["Mg", 0.4718, 0.9071, 0.8889], ["O", 0.9121, 0.6354, 0.8076], ["O", 0.0432, 0.9433, 0.7898], ["O", 0.5219, 0.5256, 0.9593], ["O", 0.4868, 0.1414, 0.6949], ["Mg", 0.9741, 0.5008, 0.8236], ["Ta", 0.7883, 0.5887, 0.7751], ["Ta", 0.6057, 0.7187, 0.9283], ["O", 0.1906, 0.3398, 0.6417], ["Mg", 0.0039, 0.8436, 0.8276], ["O", 0.4081, 0.7815, 0.8559], ["Ta", 0.1511, 0.6549, 0.677], ["Ta", 0.7199, 0.301, 0.8846], ["O", 0.3214, 0.4934, 0.7576], ["O", 0.0184, 0.3885, 0.7472], ["O", 0.4942, 0.0094, 0.6428], ["O", 0.0009, 0.6618, 0.9189], ["O", 0.6682, 0.5376, 0.6979], ["O", 0.3284, 0.6619, 0.6429]]}, "definitions": "The barrier for holes is the channel's valence edge less the insulator's, and that for electrons is the insulator's conduction edge less the channel's. By our own rule, the glass's valence edge passes over one filled level for every 20 anions, which in oxides usually puts it 0.2 to 0.7 eV under the highest, and with nitrogen can put it further. Its conduction edge passes over up to as many empty levels that are spread over fewer than ten atoms.", "run_times": ["r²SCAN and HSE06 on the channel's crystal (8 atoms): 8 s on 16 vCPUs (Intel Xeon).", "melt, quench and vibrations of the glass with PET-MAD, 6 runs (110 atoms): 1,496 to 3,610 s each on 4 vCPUs (AMD EPYC).", "r²SCAN relaxation of the glass in the DFT code, 6 runs (110 atoms): 138 to 618 s each on 16 vCPUs (AMD EPYC, Intel Xeon).", "levels of the glass in the DFT code, once with HSE06 and twice with dielectric-dependent PBE0, 6 runs (110 atoms): 251 to 332 s each on 16 vCPUs (AMD EPYC).", "melt and quench of the insulator on the channel with PET-MAD, 10 runs (279 atoms): 734 to 1,786 s each on 16 vCPUs (AMD EPYC, Intel Xeon).", "r²SCAN relaxation of the stack in the DFT code, 10 runs (375 atoms): 192 to 468 s each on 16 vCPUs (AMD EPYC, Intel Xeon)."]}